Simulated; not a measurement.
{"formula": "Ba6CuN2", "space_group": "C2/m", "property": "Bader charges", "method": {"name": "r²SCAN+rVV10, with Bader's analysis of the density", "program": "our DFT code", "known_error": "In our tests on over 100 crystals, our DFT code's and VASP's mean charges of an element differed by 0.01 e in the median, and by about 0.3 e at most, in perchlorates, where our DFT code's match a calculation with all the electrons."}, "notes": ["Sites are numbered by element in the order of the structure's list, and are given only where an element's atoms differ by 0.05 e or more.", "A Bader charge is not an oxidation state: in a salt it's usually smaller, and in an alloy it also counts how the atoms share the space.", "Our own script averages the atoms' charges, and gives any maximum of the density on a bond between two like atoms of a non-metal or metalloid to those atoms.", "Electrons between the atoms, as in an electride, count as an atom's unless the density has a maximum there."], "values": {"mean_charges_e": {"Ba": 0.85, "Cu": -1.4, "N": -1.86}, "charges_of_unlike_sites_e": {"Ba1": 0.72, "Ba2": 0.92, "Ba3": 0.92}, "mean_basin_volumes_Å3": {"Ba": 44.6, "Cu": 49.0, "N": 23.8}}, "structure": {"cell": {"a": 14.503, "b": 5.249, "c": 10.077, "beta": 108.42}, "sites": [["Ba", "4i", 0.0695, 0, 0.7196], ["Ba", "4i", 0.3007, 0, 0.4351], ["Ba", "4i", 0.3556, 0, 0.8755], ["Cu", "2a", 0, 0, 0], ["N", "4i", 0.2213, 0, 0.6495]], "relaxed_in": "r²SCAN+rVV10", "starting_structure": "a calculated one from the Alexandria database"}, "ground_state": {"method": "r²SCAN+rVV10", "program": "our DFT code", "energy_above_hull_meV_per_atom": 99, "magnetic_order": "none"}, "run_times": {"this_property": ["Our DFT code, r²SCAN+rVV10 single point with Bader charges (9 atoms, 240 k-points): 15 s on 16 vCPUs (AMD EPYC)."]}}